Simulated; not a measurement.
{"formula": "Ni2IrGa", "space_group": "P4/mmm", "property": "plasma frequency and Fermi velocity", "method": {"name": "r²SCAN", "program": "The DFT code and BoltzTraP2 26.3.1", "known_error": "In our tests on 28 metals, its plasma frequencies missed the measured ones by 13% in the median and were mostly too high, most of all in the magnets Fe and FeSn, at 1.7 and 2.6 times the measured."}, "notes": ["BoltzTraP2 interpolated the bands from 360 irreducible k-points. The sums over the Fermi surface are at 300 K, without spin–orbit coupling. The plasma frequency is Drude's, unscreened. All electrons are taken to have one mean free path λ, which isn't calculated. Correlations that make electrons heavier are left out.", "These are the figures of the magnetic order that is given, and can change much with that order.", "The remaining notes are on the crystal's structure and ground state.", "r²SCAN can give a metal moments that are too large, or that the real one lacks, and can choose the wrong order."], "caution": "The crystal's structure or ground state is in some doubt; see the notes after the results.", "values": {"plasma_frequency_eV": 5.2, "rms_fermi_velocity_1e5_m_per_s": 4.32, "resistivity_times_mean_free_path_1e-16_ohm_m2": 8.56, "lowest_plasma_frequency_eV": 5.12, "highest_plasma_frequency_eV": 5.24, "resistivity_times_mean_free_path_along_best_axis_1e-16_ohm_m2": 8.55, "resistivity_times_mean_free_path_along_worst_axis_1e-16_ohm_m2": 8.58, "spin_polarisation_of_current_percent": 12}, "structure": {"cell": {"a": 3.611, "c": 3.759}, "sites": [["Ni", "2e", 0, 0.5, 0.5], ["Ir", "1a", 0, 0, 0], ["Ga", "1c", 0.5, 0.5, 0]], "relaxed_in": "r²SCAN", "starting_structure": "a calculated one from the Alexandria database"}, "ground_state": {"method": "r²SCAN", "program": "dft", "energy_above_hull_meV_per_atom": 23, "magnetic_order": "ferromagnetic", "kind_of_order_is_decided_in_this_method": false}, "notes_on_the_results": {"notes": ["The plasma frequency is 5.24 eV in the ab plane and 5.12 along c, with a root mean square of 5.20.", "The resistivity times λ is 8.55 × 10⁻¹⁶ Ω m² in the ab plane and 8.58 along c, with a harmonic mean of 8.56.", "The mean plasma frequency is 3.89 eV for the majority spin and 3.45 eV for the minority spin, which add in squares. In these sums the two spins have 0.27 and 0.40 states per eV and atom, with root-mean-square velocities of 5.09 and 3.72 × 10⁵ m/s. With one relaxation time, the current's spin polarisation is 12%, in favour of the majority spin.", "The remaining notes are on the crystal's structure and ground state.", "The magnetic order is undecided, since the lowest states are too close to rank with confidence."]}, "run_times": {"this_property": ["r²SCAN single point with band energies (4 atoms, 4,056 k-points, bands at 147 k-points, spin-polarised): 35 s on 4 vCPUs (AMD EPYC).", "r²SCAN single point with band energies, 2 runs (4 atoms, 4,056 k-points, spin-polarised): 12 s (bands at 360 k-points) and 16 s (bands at 320 k-points) on 16 vCPUs (AMD EPYC).", "BoltzTraP2, band interpolation and Boltzmann transport, 2 runs (4 atoms, 12 bands): 13 s (147 irreducible k-points) and 13 s (360 irreducible k-points) on 4 vCPUs (AMD EPYC).", "Together these used 12 vCPU-minutes."]}}